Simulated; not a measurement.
{"formula": "ScFeZn4", "space_group": "F-43m", "property": "magnetic ground state among collinear orders", "method": {"name": "r²SCAN", "program": "dft", "known_error": "On metals of V to Ni other than oxides and halides in our tests, it told rightly whether a magnet has a net moment or is an antiferromagnet in 82 of 96, made strong magnets' net moments 14% too large on average, and gave moments to 13 of 22 that have no magnetic order. Its competing phases and elements may have used any of our builds. Put on one zero, their energies agreed within 0.13 meV per atom in nine of ten, but about one magnetic run in fifty ended in another state."}, "notes": ["The moments are spins alone, and a site's is that within a sphere whose radius is about 0.4 of its atom's shortest bond.", "r²SCAN puts the magnetic metals Cr, Fe and Co too low in energy beside many of their compounds, so one that has been made can seem unstable, most of all where that element is among its competing phases.", "Plain r²SCAN's moments in the antiferromagnetic metals that we tested were about right where the measured ones are large, but 1 to 2 μB too high where those are about 2 μB or less. Plain r²SCAN also gives moments, small or large, to many metals that have no magnetic order."], "caution": "Some of these results are doubtful; see the notes after them.", "structure": {"cell": {"a": 7.074}, "sites": [["Sc", "4a", 0, 0, 0], ["Fe", "4c", 0.25, 0.25, 0.25], ["Zn", "16e", 0.6245, 0.6245, 0.6245]], "relaxed_in": "r²SCAN", "starting_structure": "a calculated one from the Alexandria database"}, "values": {"magnetic_order": "antiferromagnetic", "kind_of_order_is_decided_in_this_method": false, "net_moment_μB_per_formula_unit": 0.0, "site_moments_μB": {"Sc": [0.18, -0.18], "Fe": [2.81, -2.81], "Zn": 0.0}, "list_of_orders": [{"order": "the ground state's order (spins opposed in half of the Fe–Fe pairs at 4.98 Å and all at 7.04 Å)", "energy_meV_per_magnetic_atom": -3.1}, {"order": "parallel spins", "energy_meV_per_magnetic_atom": 0}, {"order": "spins opposed in 1/3 of the Fe–Fe pairs at 4.98 Å and 1/3 at 7.04 Å", "energy_meV_per_magnetic_atom": 16.9}, {"order": "spins opposed in 2/3 of the Fe–Fe pairs at 4.98 Å and none at 7.04 Å", "energy_meV_per_magnetic_atom": 31}]}, "ground_state": {"method": "r²SCAN", "program": "dft", "energy_above_hull_meV_per_atom": 102}, "notes_on_the_results": {"notes": ["By their coarse meshes of k-points, the list's energies can be several meV off.", "The magnetic order is undecided, since the lowest states are too close to rank with confidence. One of them has a net moment of 1.1 μB per formula unit, and the values are for another. Spins are opposed in half of the Fe–Fe pairs at 5.00 Å and in all at 7.07 Å. The spins form alternating (111) layers, 4.1 Å apart.", "This is the lowest state found from seven collinear starts. The list's distances and energies, per Fe, are from rougher runs with fewer k-points, on the structure relaxed from parallel spins. With the two compared states relaxed and with the full k-points, this state lies 3.4 meV per Fe below parallel spins. The list leaves out further states, from +41 up."]}}